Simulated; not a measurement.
{"formula": "Ga2GeTe", "space_group": "I-42d", "property": "point defect", "of": {"defect": "B on Ge's site"}, "method": {"name": "r²SCAN+rVV10 supercell at one k-point, searched from several starting structures in PBEsol, corrected for its size, and set against HSE06's band edges", "program": "VASP 6.6.1, with our DFT code for the band edges and the permittivity, and pydefect 0.10.1 for the correction", "known_error": "Twenty-four acceptors' levels were 0.26 eV from measured ones on average, and mostly too deep; formation energies were 0.5 eV off for Schottky and Frenkel pairs, nearly all in halides, and a like calculation of neutral oxygen vacancies was 0.8 eV off."}, "notes": ["Charges from +1 to −1 were calculated, in a supercell of 48 atoms whose images lie 11.1 Å apart. There, at one mean-value k-point, away from Γ, VASP relaxed six defect structures with PBEsol, and then, with r²SCAN+rVV10, the best at each charge that the defect held. A relaxation stops, often at its first step in the second functional, once it is predicted to gain under 4 meV more in the first or 8 meV in the second, and that gain is counted. One that runs out of steps may have up to 50 meV left. The size correction (after Kumagai and Oba) uses a static permittivity of 15.7 to 16.3 by axis.", "Only the nearest neighbours are listed, so longer bonds may be left out.", "The remaining notes are on the crystal's structure and ground state.", "Without spin–orbit coupling, a narrow gap in r²SCAN+rVV10 of a compound of Sb, Te, Hg or Tl can be too wide as well as too narrow.", "With spin–orbit coupling a gap in r²SCAN+rVV10 is usually too narrow, so it needn't be nearer the real one than the gap without."], "values": {"host_band_gap_eV": 1.13, "stable_charges": [0, -1], "transition_levels": [{"charges": "0/-1", "above_valence_band_eV": 0.01, "below_conduction_band_eV": 1.12, "kind": "shallow acceptor"}], "formation_energy_with_fermi_level_at_valence_band_top_eV": {"0": 1.26, "-1": 1.28}, "formation_energy_with_fermi_level_in_mid_gap_eV": 0.71, "growth_for_these_energies": {"favours_the_defect": "most", "chemical_potentials_from_elements_at_0_K_eV": {"B": 0.0, "Ge": -0.07}, "in_equilibrium_with": ["elemental Ga", "solid GeB₃ (structure by analogy)", "solid GaTe from the Materials Project"]}}, "structure": {"cell": {"a": 5.934, "c": 11.879}, "sites": [["Ga", "8d", 0.2056, 0.25, 0.125], ["Ge", "4a", 0, 0, 0], ["Te", "4b", 0, 0, 0.5]], "relaxed_in": "r²SCAN+rVV10", "starting_structure": "a calculated one from the Alexandria database"}, "ground_state": {"method": "r²SCAN+rVV10", "program": "our DFT code", "energy_above_hull_meV_per_atom": 0, "magnetic_order": "none"}, "notes_on_the_results": {"notes": ["Aligned by the mean electrostatic potential, HSE06's valence-band top lies 0.13 eV below r²SCAN+rVV10's, and its conduction-band bottom 0.23 eV above r²SCAN+rVV10's, whose gap is 0.77 eV with the supercell's settings. These values leave out spin–orbit coupling, which narrows the ground state's gap by 0.17 eV. Unless it is said below, a deep level stays put while those edges move, so its depth changes by that edge's shift.", "The level (0/−1) is shallow: no deeper state of its hole was found by a search that began in PBEsol, and a hydrogen-like model with a calculated band mass of 0.28 free-electron masses binds it by roughly 0.015 eV.", "At a charge of −1, it has 4 Ga at 2.09 Å, where Ge had 4 Ga at 2.43 Å."]}, "run_times": {"this_property": ["Our DFT code, r²SCAN single point, 2 runs (8 atoms): 12 s (75 k-points) and 16 s (200 k-points) on 4 vCPUs (Intel Xeon).", "Our DFT code, r²SCAN single point with band energies, 3 runs (8 atoms): from 6 s (5×5×5 k-mesh, bands at 4 k-points) to 23 s (147 k-points, bands at 3 k-points) on 4 vCPUs, summing to 51 s.", "Our DFT code, HSE06 single point with band energies (8 atoms, 75 k-points, bands at 3 k-points): 58 s on 16 vCPUs (AMD EPYC).", "Our DFT code, r²SCAN DFPT Γ-point phonons, permittivity and Born charges with their ground state (8 atoms, 200 k-points, further k-points of its own for the field's response): 3.3 min on 4 vCPUs (AMD EPYC 9R45).", "pydefect, finite-size charge corrections, 5 runs: 2 s each on 4 vCPUs, summing to 10 s.", "Its runs, timed or not, include those on the perfect crystal, and any on an element, but not those behind its hull of competing phases."]}}